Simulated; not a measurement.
{"formula": "CoRhTeO6", "space_group": "P-31c", "property": "magnetic ground state among collinear orders", "method": {"name": "r²SCAN+U (U = 2.3 eV on Co)", "program": "dft", "known_error": "On oxides and halides with a U in our tests, it told rightly whether a magnet has a net moment or is an antiferromagnet in 158 of 184, missed measured ordered moments by 0.3 μB on average, and gave an order to 10 of 11 that really have none. Its competing phases and elements may have used one too. Put on one zero, their energies agreed within 0.13 meV per atom in nine of ten, but about one magnetic run in fifty ended in another state."}, "notes": ["The moments are spins alone, and a site's is that within a sphere whose radius is about 0.4 of its atom's shortest bond. That holds only a third to three quarters of a 4d or 5d ion's spin.", "The values with spin–orbit coupling rest on a further run, with no atom moved and the spins started along c. All the others leave it out.", "The magnetic orders were compared without spin–orbit coupling, which is strong on Rh, and can change which is lowest."], "caution": "Some of these results are doubtful; see the notes after them.", "values": {"magnetic_order": "ferromagnetic", "kind_of_order_is_decided_in_this_method": false, "net_moment_μB_per_formula_unit": 4.0, "magnetisation_T": 0.47, "site_moments_μB": {"Co": 2.69, "Rh": 0.43, "O": 0.1}, "spin_polarisation_at_fermi_level_percent": -100, "whole_band_gap_of_the_insulating_spin_eV": 2.58, "with_spin_orbit": {"sizes_of_spin_moments_μB": {"Co": 2.68, "Rh": 0.43}, "net_spin_moment_μB_per_formula_unit": 3.98}, "without_it_on_the_same_k_points": {"sizes_of_spin_moments_μB": {"Co": 2.69, "Rh": 0.43}, "net_spin_moment_μB_per_formula_unit": 4.0}, "list_of_orders": [{"order": "parallel spins", "energy_meV_per_magnetic_atom": 0}, {"order": "spins opposed in half of the Co–Rh pairs at 3.68 Å and all of the Rh–Rh pairs at 5.29 Å", "energy_meV_per_magnetic_atom": 7.3}, {"order": "spins opposed in 1/3 of the Co–Rh pairs at 3.68 Å and 2/3 of the Rh–Rh pairs at 5.29 Å (0.2 μB on Rh)", "energy_meV_per_magnetic_atom": 9.8}, {"order": "Co opposed to Rh (spins opposed in all of the Co–Rh pairs at 3.68 Å and none of the Rh–Rh pairs at 5.29 Å)", "energy_meV_per_magnetic_atom": 10.0}]}, "structure": {"cell": {"a": 5.115, "c": 8.774}, "sites": [["Co", "2b", 0, 0, 0], ["Rh", "2c", "1/3", "2/3", 0.25], ["Te", "2d", "2/3", "1/3", 0.25], ["O", "12i", 0.0064, 0.3516, 0.6313]], "relaxed_in": "r²SCAN+U (U = 2.3 eV on Co)", "starting_structure": "a calculated one from the Alexandria database"}, "ground_state": {"method": "r²SCAN+U", "program": "dft", "energy_above_hull_meV_per_atom": 64}, "notes_on_the_results": {"notes": ["By their coarse meshes of k-points, the list's energies can be several meV off.", "The polarisation is averaged over about 0.1 eV, and is negative since it favours the minority spin.", "The magnetic order is undecided, since the lowest states are too close to rank with confidence. One of them has a net moment of 1.0 μB per formula unit, and the values are for another.", "This is the lowest state found from 20 collinear starts. The list's distances and energies, per Co or Rh atom, are from rougher runs with fewer k-points, on one structure close to the final one. With the two compared states relaxed and with the full k-points, the best other state (spins opposed in half of the Co–Rh pairs at 3.68 Å and none of Rh–Rh at 5.29 Å) lies 3.4 meV per Co or Rh atom higher. The list leaves out further states, from +17.6 up.", "The electrons with a U may settle in several states, and this is the lowest that a search found in this cell.", "It is a half-metal, with its gap in the majority spin.", "The crystal comes out as a metal with its U, which suits insulators: a U favours moments, and an order of charges or orbitals that would open a gap can be missed."]}}